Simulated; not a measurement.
{"formula": "Ti4C2AsSe", "space_group": "P-6m2", "property": "optical response and colour of a metal", "method": {"name": "r²SCAN", "program": "dft", "known_error": "In our tests on 21 metals, its reflectance near 633 nm missed the measured one by 4 percentage points in the median, but by 19 to 28 in copper, TiN and AuAl₂, and in an earlier test by 38 in VN."}, "notes": ["The spectrum is that of independent particles, without local fields or spin–orbit coupling. The free electrons' damping isn't calculated, but taken as 0.1 eV. The transitions between bands are smeared by 0.1 eV, and their lifetimes, which would smooth peaks and dips, are left out.", "A reflectance is a flat surface's at normal incidence, and the colour is that of its mirror reflection in daylight. They and ε are means over polarisations. The film is free-standing and has that mean ε, and the sunlight is AM1.5G. The sphere is far smaller than the wavelength, and a value for a range is a mean over photon energy. The dip is the lowest clear local minimum from 390 to 750 nm, and its place is only rough.", "The lowest plasmon is taken as the first energy at which ε₁ rises through zero with an ε₂ under 2, or under 5 if that zero is sharp. The strongest peak of energy loss can lie far higher. Over 8 eV ε₁ often grazes zero, so the plasmon can be many eV wide, and another zero could have counted. Its energy hasn't been tested against measurement."], "values": {"unscreened_plasma_energy_of_free_electrons_eV": 3.31, "least_unscreened_plasma_energy_over_polarisations_eV": 2.71, "polarisation_of_plasmon_and_onset": "across c", "lowest_plasmon_eV": 9.72, "interband_onset_eV": null, "reflectance_percent": {"450 nm": 38, "550 nm": 42, "633 nm": 49, "650 nm": 50}, "permittivity_at_633_nm": {"ε1": 0.87, "ε2": 16}, "dip_in_reflectance": {"wavelength_nm": 440, "reflectance_percent": 38}, "interband_ε2": {"0.5 eV": 42, "0.75 eV": 33, "1 eV": 30, "1.25 eV": 32, "1.5 eV": 23, "2 eV": 15, "3 eV": 12, "5 eV": 13}, "colour_CIELAB": {"L*": 72, "a*": 3, "b*": 5, "C*": 6}, "sunlight_absorbed_by_an_opaque_piece_percent": 48, "daylight_through_a_10_nm_film_percent": 33, "width_of_hyperbolic_range_eV": 0.0, "absorption_of_a_small_sphere_in_water_um2_per_um3": {"400 to 700 nm": 15, "700 to 1350 nm": 5.6}, "mean_interband_ε2_from_800_to_2500_nm": 31}, "structure": {"cell": {"a": 3.237, "c": 11.759}, "sites": [["Ti", "2g", 0, 0, 0.3445], ["Ti", "2h", "1/3", "2/3", 0.1551], ["C", "2i", "2/3", "1/3", 0.2507], ["As", "1a", 0, 0, 0], ["Se", "1d", "1/3", "2/3", 0.5]], "relaxed_in": "r²SCAN", "starting_structure": "a calculated one from the Open Quantum Materials Database"}, "ground_state": {"method": "r²SCAN", "program": "dft", "energy_above_hull_meV_per_atom": 9, "magnetic_order": "none"}, "notes_on_the_results": {"notes": ["The free electrons' plasma energy is 3.31 eV (3.6 across c and 2.7 along c). The plasmon is given for light polarised across c, where the crystal conducts best. That polarisation's ε₁ first rises through zero at 0.89 eV, but with an ε₂ of 33 that is too damped to count as a plasmon. The lowest zero that is sharp, or has little loss, is the plasmon at 9.72 eV.", "Up to 8 eV, the mean ε₂ of the transitions between bands has a local peak of 14 at 3.3 eV. For light polarised across c, the ε₂ of the transitions between bands is already over 1 at 0.3 eV, the lowest energy that is looked at, so no onset is given. A clear window, in which it stays under 1 just above the plasmon, is looked for only where the plasmon lies under 5 eV.", "At 633 nm, by axis, ε is −0.48 + 12i across c and 3.6 + 24i along c. Depending on the polarisation, it reflects 47% across c and 54% along c, a contrast of 8 points by the unrounded values.", "The absorption of a small sphere of it in water has no strong, clear peak between 0.5 and 5 eV, but rises to 40 μm² per μm³ by 5 eV. The sphere's plasmon needs ε₁ near −3.5 and a small ε₂.", "From 1.23 eV to 2.00 eV, ε₁ is negative for one polarisation and positive for another, and that is the widest of several such stretches. But to count as hyperbolic it has to be larger in size than ε₂ in both, and no such range is 0.05 eV wide. Within that stretch it comes nearest at 1.64 eV, where ε is −4.7 + 16i across c and 6.6 + 23i along c."]}, "run_times": {"this_property": ["r²SCAN single point with independent-particle optics (8 atoms, 676 k-points, 98 bands, k·p interpolation between the k-points): 75 s on 4 vCPUs (AMD EPYC)."]}}